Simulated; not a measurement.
{"formula": "Ni3PtSe8", "space_group": "R-3m", "property": "optical response and colour of a metal", "method": {"name": "r²SCAN+rVV10", "program": "dft", "known_error": "In our tests on 21 metals, its reflectance near 633 nm missed the measured one by 4 percentage points in the median, but by 19 to 28 in copper, TiN and AuAl₂, and in an earlier test by 38 in VN."}, "notes": ["The spectrum is that of independent particles, without local fields or spin–orbit coupling. The free electrons' damping isn't calculated, but taken as 0.1 eV. The transitions between bands are smeared by 0.1 eV, and their lifetimes, which would smooth peaks and dips, are left out.", "A reflectance is a flat surface's at normal incidence, and the colour is that of its mirror reflection in daylight. They and ε are means over polarisations. The film is free-standing and has that mean ε, and the sunlight is AM1.5G. The sphere is far smaller than the wavelength, and a value for a range is a mean over photon energy.", "Local fields would change ε most for light polarised perpendicular to its layers.", "The lowest plasmon is taken as the first energy at which ε₁ rises through zero with an ε₂ under 2, or under 5 if that zero is sharp. The strongest peak of energy loss can lie far higher. Over 8 eV ε₁ often grazes zero, so the plasmon can be many eV wide, and another zero could have counted. Its energy hasn't been tested against measurement."], "caution": "The crystal's structure or ground state is in some doubt; see the notes after the results.", "values": {"unscreened_plasma_energy_of_free_electrons_eV": 2.57, "polarisation_of_plasmon_and_onset": "none, as they are those of the mean ε", "lowest_plasmon_eV": 20.55, "interband_onset_eV": null, "reflectance_percent": {"450 nm": 49, "550 nm": 49, "633 nm": 51, "650 nm": 50}, "permittivity_at_633_nm": {"ε1": 4.6, "ε2": 21}, "interband_ε2": {"0.5 eV": 8.8, "0.75 eV": 13, "1 eV": 25, "1.25 eV": 23, "1.5 eV": 20, "2 eV": 21, "3 eV": 10, "5 eV": 4.4}, "colour_CIELAB": {"L*": 76, "a*": 2, "b*": 1, "C*": 2}, "sunlight_absorbed_by_an_opaque_piece_percent": 51, "daylight_through_a_10_nm_film_percent": 25, "width_of_hyperbolic_range_eV": 0.0, "absorption_of_a_small_sphere_in_water_um2_per_um3": {"400 to 700 nm": 17, "700 to 1350 nm": 5.1}, "mean_interband_ε2_from_800_to_2500_nm": 19}, "structure": {"cell": {"a": 7.106, "c": 16.557}, "sites": [["Ni", "9d", 0.5, 0, 0.5], ["Pt", "3b", 0, 0, 0.5], ["Se", "6c", 0, 0, 0.241], ["Se", "18h", 0.1606, 0.8394, 0.0895]], "relaxed_in": "r²SCAN+rVV10", "starting_structure": "a calculated one from the Alexandria database"}, "ground_state": {"method": "r²SCAN+rVV10", "program": "dft", "energy_above_hull_meV_per_atom": 37, "magnetic_order": "none"}, "notes_on_the_results": {"notes": ["The free electrons' plasma energy is 2.57 eV (2.5 across c and 2.6 along c). The mean ε₁ first rises through zero at 0.47 eV, but with an ε₂ of 14 that is too damped to count as a plasmon. The lowest zero that is sharp, or has little loss, is the plasmon at 20.55 eV.", "Up to 8 eV, the mean ε₂ of the transitions between bands has local peaks of 24 at 1.1 eV and 5.7 at 6.7 eV. It is already over 1 at 0.3 eV, the lowest energy that is looked at, so no onset is given. A clear window, in which it stays under 1 just above the plasmon, is looked for only where the plasmon lies under 5 eV.", "At 633 nm, by axis, ε is 5.7 + 25i across c and 2.6 + 13i along c. Depending on the polarisation, it reflects 54% across c and 44% along c, a contrast of 10 points.", "Between 0.5 and 5 eV, a small sphere of it in water absorbs with its most prominent peak at 4.92 eV, where its cross-section for each volume is 79 μm² per μm³ and ε is −0.92 + 3.7i for the polarisation that absorbs most. The sphere's plasmon needs ε₁ near −3.5 and a small ε₂.", "From 2.25 eV to 5.11 eV, ε₁ is negative for one polarisation and positive for another, and that is the widest of several such stretches. But to count as hyperbolic it has to be larger in size than ε₂ in both, and no such range is 0.05 eV wide. Within that stretch it comes nearest at 3.64 eV, where ε is −3.4 + 8.0i across c and 2.9 + 4.9i along c.", "The remaining notes are on the crystal's structure and ground state.", "The crystal's relaxation moved far from the starting structure.", "The crystal's relaxation began in space group C2/m with 12 atoms in the primitive cell, and ended within 0.03 Å of the higher symmetry of space group R-3m."]}, "run_times": {"this_property": ["r²SCAN+rVV10 single point with independent-particle optics (12 atoms, 252 k-points, 193 bands, k·p interpolation between the k-points): 65 s on 16 vCPUs (AMD EPYC)."]}}